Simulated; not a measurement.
{"formula": "GeS", "space_group": "Pnma", "property": "core-level binding energy in X-ray photoemission", "of": {"line": "S 2p3/2"}, "method": {"name": "HSE06 without the valence electrons' spin–orbit coupling, with a core electron taken out of one atom in a supercell of 48 atoms, and the valence electrons relaxed (ΔSCF)", "program": "our DFT code", "known_error": "In our tests without moments, this calculation in HSE06 missed 25 measured lines of B to Ti by 0.45 eV on average, mostly on the low side."}, "notes": ["The hole leaves the supercell charged. Our DFT code adds 0.19 eV for its periodic images, with the electrons' permittivity of 10.2 to 11.0 that it gives in r²SCAN.", "Counted from the valence band's top, an energy tells as much of that top as of the atom's charge, and a spectrum that is counted from the Fermi level would lie higher.", "The energies are the calculation's own, with no measured line to set their scale. In the supercell, our DFT code's search for a lower state of the electrons was off. Satellites, vibrations and surfaces are left out.", "The remaining notes are on the crystal's structure and ground state.", "The gap in r²SCAN+rVV10 is typically 20 to 30% too narrow, by our tests."], "values": {"binding_energy_from_the_valence_band_top_eV": 161.05, "counted_from": "the valence band's top"}, "structure": {"cell": {"a": 10.573, "b": 3.605, "c": 4.424}, "sites": [["Ge", "4c", 0.1244, 0.25, 0.1302], ["S", "4c", 0.3476, 0.25, 0.9902]], "relaxed_in": "r²SCAN+rVV10", "starting_structure": "a measured one from the Crystallography Open Database"}, "ground_state": {"method": "r²SCAN+rVV10", "program": "our DFT code", "energy_above_hull_meV_per_atom": 20, "magnetic_order": "none"}, "repeats": [{"of": "a core-hole calculation", "report": ["By VASP in HSE06, with a hole in the same supercell, the binding energies of S 2p3/2 are S 161.00 eV. VASP gives no absolute energies, so one constant is added to its own, which makes the codes agree for a small cell of ZnS. That constant, and any corrections for the k-points and the hole's images, aren't checked."], "run_times": {"this_calculation": ["Our DFT code, HSE06 ΔSCF core-level binding energy from a ground state and a spin-polarised core-hole run (8 atoms, 3×3×3 k-mesh): 18 s on 16 vCPUs (AMD EPYC)."]}}], "notes_on_the_results": {"notes": ["The same calculation in plain r²SCAN gives 163.33 eV. Part of that difference is the core's own, and alike in all of the element's crystals."]}, "run_times": {"this_property": ["Our DFT code, HSE06 single point (8 atoms, 48 k-points): 13 s on 16 vCPUs (AMD EPYC).", "Our DFT code, r²SCAN DFPT permittivity and Born charges with their ground state (8 atoms, 120 k-points, 576-point k-mesh for the density and further k-points of its own for the field's response): 35 s on 16 vCPUs (AMD EPYC).", "pydefect, image-charge correction: 2 s on 4 vCPUs (AMD EPYC).", "Our DFT code, HSE06 ΔSCF core-level binding energy from a ground state and a spin-polarised core-hole run (48 atoms, 8 k-points): 23 min on 32 vCPUs (AMD EPYC).", "Our DFT code, r²SCAN+rVV10 single point (8 atoms, 48 k-points): 6 s on 4 vCPUs (AMD EPYC).", "Our DFT code, r²SCAN single point (8 atoms, 48 k-points): 6 s on 4 vCPUs (AMD EPYC).", "Our DFT code, r²SCAN ΔSCF core-level binding energy from a ground state and a spin-polarised core-hole run (48 atoms, 8 k-points): 70 s on 16 vCPUs (AMD EPYC).", "Together these used 13 vCPU-hours."]}}